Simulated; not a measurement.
{"material": "TiN(001) on PtSi(011) (MnP structure)", "family": "metal films on silicides and a germanide", "design": {"metal": "TiN(001)", "substrate": "PtSi(011)"}, "interface": "TiN(001) on PtSi(011) (MnP structure)", "metal_structure": "rock salt", "model": "A clean film on a clean face, at 0 K. It is strained to a common cell with at least six of its atoms to a layer, and never to a smaller one or a multiple of that, even where the two lattices match, so it usually meets the face at many different sites. The work of adhesion is the work to part them, or twice the metal's surface energy if that is less. The contact angle follows from it by the Young–Dupré equation.", "method": "r²SCAN+rVV10 with PAW at 450 eV, in the DFT code. The learned potential PET-MAD searched for the face's reconstruction and the film's placing, and DFT relaxed the lowest that it found, with the ceramic's lower half held and the film's outer layers rigid. There is no dipole correction. Each material's crystal and surface energy, and an insulator's band edges, were calculated once beforehand, and aren't among this design's timed runs.", "check_against_measurements": {"summary": "No measurement of wetting was found for these crystals, so the values are unchecked. On insulating oxides and halides, the same method's changes were 0.73 J/m² off, against 0.84 for predicting none.", "properties": {}}, "warnings": ["The film is perfectly ordered, and none of its elements is let gather at a face. Its contact angle is only formal."], "work_of_adhesion_J_per_m2": 1.73, "work_to_part_J_per_m2": 1.73, "work_to_part_before_sides_relax_J_per_m2": 2.34, "work_to_part_by_PET_MAD_J_per_m2": 0.96, "contact_angle_degrees": 92, "metal_surface_energy_J_per_m2": 1.78, "ceramic_surface_energy_mean_of_both_faces_J_per_m2": 1.5, "first_layer_above_highest_ceramic_atom_angstrom": 1.95, "first_layer_to_nearest_ceramic_atom": {"N–Si": {"least_angstrom": 1.82, "mean_angstrom": 2.74}, "N–Pt": {"least_angstrom": 2.9, "mean_angstrom": 3.28}, "Ti–Si": {"least_angstrom": 2.58, "mean_angstrom": 2.8}, "Ti–Pt": {"least_angstrom": 2.94, "mean_angstrom": 3.22}}, "in_the_top_angstrom_of_a_cell_of_the_bare_face": "2 Si and 2 Pt", "area_angstrom2": 116.6, "film_principal_strains": [0.0575, -0.0495], "angle_as_laid_between_film_shortest_in_plane_bond_and_face_shortest_repeat_degrees": 15.4, "k_mesh": [4, 2, 1], "crystals": ["PtSi is indexed in Pnma, with a = 5.602 Å, b = 3.598 Å, c = 5.934 Å, as DFT relaxed it. It started from the Crystallography Open Database's entry 2106969, which PET-MAD relaxed first."], "structure_relaxed_by_PET_MAD": {"cell_angstrom": [[0.0, 6.94, 0.0], [-16.807, 0.0, 0.0], [0.0, 0.0, 27.445]], "elements": ["Si", "Si", "Si", "Si", "Si", "Si", "Pt", "Pt", "Pt", "Pt", "Pt", "Pt", "Pt", "Pt", "Pt", "Pt", "Pt", "Pt", "Si", "Si", "Si", "Si", "Si", "Si", "Si", "Si", "Si", "Si", "Si", "Si", "Pt", "Pt", "Pt", "Pt", "Pt", "Pt", "Pt", "Pt", "Pt", "Pt", "Pt", "Pt", "Si", "Si", "Si", "Si", "Si", "Si", "Si", "Si", "Si", "Si", "Si", "Si", "Pt", "Pt", "Pt", "Pt", "Pt", "Pt", "Pt", "Pt", "Pt", "Pt", "Pt", "Pt", "Si", "Si", "Si", "Si", "Si", "Si", "Ti", "Ti", "Ti", "Ti", "Ti", "Ti", "Ti", "Ti", "Ti", "Ti", "Ti", "Ti", "Ti", "N", "N", "N", "N", "N", "N", "N", "N", "N", "N", "N", "N", "N", "Ti", "Ti", "Ti", "Ti", "Ti", "Ti", "Ti", "Ti", "Ti", "Ti", "Ti", "Ti", "Ti", "N", "N", "N", "N", "N", "N", "N", "N", "N", "N", "N", "N", "N", "Ti", "Ti", "Ti", "Ti", "Ti", "Ti", "Ti", "Ti", "Ti", "Ti", "Ti", "Ti", "Ti", "N", "N", "N", "N", "N", "N", "N", "N", "N", "N", "N", "N", "N", "Ti", "Ti", "Ti", "Ti", "Ti", "Ti", "Ti", "Ti", "Ti", "Ti", "Ti", "Ti", "Ti", "N", "N", "N", "N", "N", "N", "N", "N", "N", "N", "N", "N", "N"], "positions_angstrom": [[-9.383, 2.981, 5.501], [-3.781, 2.981, 5.501], [-14.986, 2.981, 5.501], [-10.222, 6.449, 5.5], [-4.62, 6.449, 5.5], [-15.825, 6.449, 5.5], [-8.416, 5.042, 6.463], [-2.814, 5.042, 6.463], [-14.018, 5.042, 6.463], [-11.189, 1.569, 6.464], [-5.586, 1.569, 6.464], [-16.791, 1.569, 6.464], [-5.563, 4.416, 6.581], [-16.767, 4.416, 6.581], [-11.165, 4.416, 6.581], [-8.44, 0.948, 6.579], [-2.838, 0.948, 6.579], [-14.042, 0.948, 6.579], [-7.392, 2.991, 7.358], [-1.79, 2.991, 7.358], [-12.995, 2.991, 7.358], [-6.612, 6.46, 7.358], [-1.009, 6.46, 7.358], [-12.214, 6.46, 7.358], [-9.465, 4.65, 8.529], [-3.863, 4.65, 8.529], [-15.067, 4.65, 8.529], [-10.143, 1.18, 8.53], [-4.541, 1.18, 8.53], [-15.745, 1.18, 8.53], [-8.436, 6.689, 9.333], [-2.833, 6.689, 9.333], [-14.038, 6.689, 9.333], [-11.172, 3.218, 9.333], [-5.57, 3.218, 9.333], [-16.774, 3.218, 9.333], [-5.638, 6.106, 9.588], [-0.008, 6.138, 9.702], [-11.244, 6.145, 9.649], [-8.374, 2.642, 9.61], [-2.758, 2.653, 9.699], [-13.978, 2.661, 9.667], [-7.374, 4.698, 10.433], [-1.726, 4.702, 10.466], [-12.982, 4.718, 10.496], [-6.636, 1.219, 10.44], [-1.028, 1.226, 10.57], [-12.275, 1.23, 10.563], [-9.406, 6.456, 11.581], [-3.808, 6.351, 11.577], [-15.071, 6.349, 11.667], [-10.214, 3.01, 11.587], [-4.629, 2.898, 11.579], [-15.757, 2.994, 11.687], [-8.403, 1.541, 12.374], [-2.734, 1.326, 12.638], [-14.004, 1.362, 12.499], [-11.194, 5.165, 12.41], [-5.663, 5.027, 12.385], [-0.11, 5.052, 12.575], [-5.548, 0.898, 12.536], [0.01, 1.072, 12.75], [-11.24, 1.114, 12.744], [-8.418, 4.346, 12.544], [-2.884, 4.201, 12.509], [-13.948, 4.34, 12.68], [-7.434, 6.462, 13.332], [-2.045, 6.164, 13.587], [-12.916, 6.392, 13.602], [-6.591, 2.959, 13.344], [-1.098, 3.069, 13.621], [-11.973, 3.276, 13.62], [-20.035, 10.537, 15.569], [-18.623, 8.011, 15.611], [-17.207, 12.363, 15.622], [-23.812, 11.678, 15.418], [-22.538, 8.996, 15.64], [-21.251, 13.362, 15.65], [-26.367, 10.007, 15.657], [-25.091, 7.41, 15.634], [-30.396, 11.016, 15.644], [-28.992, 8.411, 15.632], [-27.595, 12.811, 15.576], [-32.829, 9.495, 15.685], [-31.585, 13.903, 15.679], [-17.988, 10.118, 15.445], [-16.672, 7.458, 15.619], [-32.205, 11.69, 15.633], [-21.853, 11.214, 15.646], [-20.588, 8.526, 15.617], [-19.237, 12.859, 15.374], [-24.501, 9.482, 15.661], [-23.118, 13.863, 15.669], [-28.367, 10.54, 15.406], [-27.026, 7.906, 15.611], [-25.767, 12.148, 15.649], [-30.933, 8.987, 15.643], [-29.632, 13.264, 15.432], [-19.254, 12.819, 17.666], [-18.009, 10.087, 17.68], [-16.709, 7.393, 17.746], [-23.158, 13.817, 17.741], [-21.874, 11.164, 17.704], [-20.576, 8.508, 17.73], [-25.749, 12.193, 17.708], [-24.46, 9.544, 17.736], [-29.615, 13.278, 17.681], [-28.359, 10.566, 17.672], [-27.047, 7.903, 17.731], [-32.215, 11.687, 17.735], [-30.911, 9.032, 17.745], [-19.922, 10.65, 17.648], [-18.633, 7.976, 17.694], [-17.348, 12.221, 17.683], [-23.808, 11.682, 17.664], [-22.517, 9.036, 17.716], [-21.204, 13.302, 17.681], [-26.41, 10.062, 17.686], [-25.098, 7.386, 17.712], [-30.27, 11.149, 17.694], [-28.978, 8.458, 17.704], [-27.695, 12.718, 17.654], [-32.871, 9.551, 17.708], [-31.552, 13.824, 17.705], [-19.928, 10.618, 19.833], [-18.636, 7.949, 19.833], [-17.343, 12.22, 19.833], [-23.807, 11.686, 19.833], [-22.514, 9.017, 19.833], [-21.221, 13.287, 19.833], [-26.392, 10.084, 19.833], [-25.1, 7.415, 19.833], [-30.271, 11.152, 19.833], [-28.978, 8.483, 19.833], [-27.685, 12.754, 19.833], [-32.856, 9.55, 19.833], [-31.564, 13.821, 19.833], [-17.989, 10.084, 19.833], [-16.696, 7.415, 19.833], [-32.21, 11.686, 19.833], [-21.868, 11.152, 19.833], [-20.575, 8.483, 19.833], [-19.282, 12.754, 19.833], [-24.453, 9.55, 19.833], [-23.16, 13.821, 19.833], [-28.332, 10.618, 19.833], [-27.039, 7.949, 19.833], [-25.746, 12.22, 19.833], [-30.917, 9.017, 19.833], [-29.624, 13.287, 19.833], [-19.282, 12.754, 21.945], [-17.989, 10.084, 21.945], [-16.696, 7.415, 21.945], [-23.16, 13.821, 21.945], [-21.868, 11.152, 21.945], [-20.575, 8.483, 21.945], [-25.746, 12.22, 21.945], [-24.453, 9.55, 21.945], [-29.624, 13.287, 21.945], [-28.332, 10.618, 21.945], [-27.039, 7.949, 21.945], [-32.21, 11.686, 21.945], [-30.917, 9.017, 21.945], [-19.928, 10.618, 21.945], [-18.636, 7.949, 21.945], [-17.343, 12.22, 21.945], [-23.807, 11.686, 21.945], [-22.514, 9.017, 21.945], [-21.221, 13.287, 21.945], [-26.392, 10.084, 21.945], [-25.1, 7.415, 21.945], [-30.271, 11.152, 21.945], [-28.978, 8.483, 21.945], [-27.685, 12.754, 21.945], [-32.856, 9.55, 21.945], [-31.564, 13.821, 21.945]]}, "structure_relaxed_by_DFT": {"cell_angstrom": [[0.0, 6.94, 0.0], [-16.807, 0.0, 0.0], [0.0, 0.0, 27.445]], "elements": ["Si", "Si", "Si", "Si", "Si", "Si", "Pt", "Pt", "Pt", "Pt", "Pt", "Pt", "Pt", "Pt", "Pt", "Pt", "Pt", "Pt", "Si", "Si", "Si", "Si", "Si", "Si", "Si", "Si", "Si", "Si", "Si", "Si", "Pt", "Pt", "Pt", "Pt", "Pt", "Pt", "Pt", "Pt", "Pt", "Pt", "Pt", "Pt", "Si", "Si", "Si", "Si", "Si", "Si", "Si", "Si", "Si", "Si", "Si", "Si", "Pt", "Pt", "Pt", "Pt", "Pt", "Pt", "Pt", "Pt", "Pt", "Pt", "Pt", "Pt", "Si", "Si", "Si", "Si", "Si", "Si", "Ti", "Ti", "Ti", "Ti", "Ti", "Ti", "Ti", "Ti", "Ti", "Ti", "Ti", "Ti", "Ti", "N", "N", "N", "N", "N", "N", "N", "N", "N", "N", "N", "N", "N", "Ti", "Ti", "Ti", "Ti", "Ti", "Ti", "Ti", "Ti", "Ti", "Ti", "Ti", "Ti", "Ti", "N", "N", "N", "N", "N", "N", "N", "N", "N", "N", "N", "N", "N", "Ti", "Ti", "Ti", "Ti", "Ti", "Ti", "Ti", "Ti", "Ti", "Ti", "Ti", "Ti", "Ti", "N", "N", "N", "N", "N", "N", "N", "N", "N", "N", "N", "N", "N", "Ti", "Ti", "Ti", "Ti", "Ti", "Ti", "Ti", "Ti", "Ti", "Ti", "Ti", "Ti", "Ti", "N", "N", "N", "N", "N", "N", "N", "N", "N", "N", "N", "N", "N"], "positions_angstrom": [[-9.383, 2.981, 5.501], [-3.781, 2.981, 5.501], [-14.986, 2.981, 5.501], [-10.222, 6.449, 5.5], [-4.62, 6.449, 5.5], [-15.825, 6.449, 5.5], [-8.416, 5.042, 6.463], [-2.814, 5.042, 6.463], [-14.018, 5.042, 6.463], [-11.189, 1.569, 6.464], [-5.586, 1.569, 6.464], [-16.791, 1.569, 6.464], [-5.563, 4.416, 6.581], [-16.767, 4.416, 6.581], [-11.165, 4.416, 6.581], [-8.44, 0.948, 6.579], [-2.838, 0.948, 6.579], [-14.042, 0.948, 6.579], [-7.392, 2.991, 7.358], [-1.79, 2.991, 7.358], [-12.995, 2.991, 7.358], [-6.612, 6.46, 7.358], [-1.009, 6.46, 7.358], [-12.214, 6.46, 7.358], [-9.465, 4.65, 8.529], [-3.863, 4.65, 8.529], [-15.067, 4.65, 8.529], [-10.143, 1.18, 8.53], [-4.541, 1.18, 8.53], [-15.745, 1.18, 8.53], [-8.436, 6.689, 9.333], [-2.833, 6.689, 9.333], [-14.038, 6.689, 9.333], [-11.172, 3.218, 9.333], [-5.57, 3.218, 9.333], [-16.774, 3.218, 9.333], [-5.637, 6.114, 9.585], [-0.018, 6.136, 9.681], [-11.244, 6.147, 9.641], [-8.373, 2.639, 9.608], [-2.76, 2.643, 9.673], [-13.979, 2.654, 9.669], [-7.364, 4.689, 10.412], [-1.738, 4.694, 10.436], [-12.978, 4.712, 10.462], [-6.634, 1.219, 10.423], [-1.019, 1.232, 10.534], [-12.268, 1.23, 10.526], [-9.402, 6.452, 11.58], [-3.806, 6.345, 11.583], [-15.061, 6.342, 11.673], [-10.224, 2.989, 11.598], [-4.634, 2.882, 11.575], [-15.787, 2.968, 11.72], [-8.417, 1.518, 12.413], [-2.759, 1.365, 12.54], [-14.019, 1.363, 12.477], [-11.168, 5.144, 12.414], [-5.655, 5.014, 12.36], [-0.113, 5.046, 12.538], [-5.56, 0.882, 12.54], [-0.034, 1.01, 12.721], [-11.24, 1.054, 12.694], [-8.416, 4.322, 12.51], [-2.887, 4.207, 12.493], [-13.918, 4.307, 12.632], [-7.417, 6.42, 13.277], [-2.035, 6.203, 13.503], [-12.927, 6.37, 13.535], [-6.6, 2.958, 13.305], [-1.089, 3.051, 13.552], [-11.96, 3.225, 13.565], [-20.029, 10.497, 15.478], [-18.622, 8.007, 15.567], [-17.19, 12.373, 15.524], [-23.804, 11.692, 15.281], [-22.534, 8.995, 15.562], [-21.244, 13.39, 15.538], [-26.357, 9.963, 15.542], [-25.067, 7.411, 15.559], [-30.408, 10.964, 15.545], [-28.981, 8.4, 15.576], [-27.581, 12.854, 15.468], [-32.847, 9.449, 15.578], [-31.555, 13.931, 15.573], [-17.988, 10.121, 15.363], [-16.669, 7.426, 15.57], [-32.205, 11.673, 15.549], [-21.84, 11.206, 15.589], [-20.586, 8.521, 15.546], [-19.228, 12.862, 15.274], [-24.48, 9.478, 15.608], [-23.121, 13.864, 15.616], [-28.362, 10.527, 15.329], [-27.006, 7.907, 15.548], [-25.767, 12.164, 15.594], [-30.926, 8.982, 15.575], [-29.625, 13.234, 15.351], [-19.252, 12.785, 17.541], [-17.991, 10.117, 17.558], [-16.705, 7.365, 17.661], [-23.18, 13.724, 17.641], [-21.849, 11.181, 17.621], [-20.566, 8.513, 17.643], [-25.757, 12.164, 17.618], [-24.418, 9.634, 17.637], [-29.617, 13.238, 17.561], [-28.344, 10.591, 17.532], [-27.038, 7.892, 17.641], [-32.206, 11.678, 17.637], [-30.897, 9.042, 17.666], [-19.918, 10.64, 17.569], [-18.628, 7.968, 17.613], [-17.34, 12.214, 17.599], [-23.801, 11.679, 17.574], [-22.51, 9.022, 17.631], [-21.202, 13.305, 17.583], [-26.399, 10.051, 17.585], [-25.093, 7.392, 17.623], [-30.266, 11.139, 17.609], [-28.97, 8.454, 17.62], [-27.686, 12.718, 17.566], [-32.865, 9.534, 17.608], [-31.547, 13.822, 17.609], [-19.923, 10.612, 19.74], [-18.63, 7.943, 19.74], [-17.337, 12.213, 19.74], [-23.801, 11.68, 19.74], [-22.508, 9.01, 19.74], [-21.216, 13.281, 19.74], [-26.387, 10.078, 19.74], [-25.094, 7.409, 19.74], [-30.265, 11.146, 19.74], [-28.973, 8.476, 19.74], [-27.68, 12.747, 19.74], [-32.851, 9.544, 19.74], [-31.558, 13.815, 19.74], [-17.984, 10.078, 19.74], [-16.691, 7.409, 19.74], [-32.205, 11.68, 19.74], [-21.862, 11.146, 19.74], [-20.569, 8.476, 19.74], [-19.276, 12.747, 19.74], [-24.448, 9.544, 19.74], [-23.155, 13.815, 19.74], [-28.326, 10.612, 19.74], [-27.033, 7.943, 19.74], [-25.741, 12.213, 19.74], [-30.912, 9.01, 19.74], [-29.619, 13.281, 19.74], [-19.276, 12.747, 21.853], [-17.984, 10.078, 21.853], [-16.691, 7.409, 21.853], [-23.155, 13.815, 21.853], [-21.862, 11.146, 21.853], [-20.569, 8.476, 21.853], [-25.74, 12.213, 21.853], [-24.448, 9.544, 21.853], [-29.619, 13.281, 21.853], [-28.326, 10.612, 21.853], [-27.033, 7.943, 21.853], [-32.205, 11.68, 21.853], [-30.912, 9.01, 21.853], [-19.923, 10.612, 21.853], [-18.63, 7.943, 21.853], [-17.337, 12.213, 21.853], [-23.801, 11.68, 21.853], [-22.508, 9.01, 21.853], [-21.216, 13.281, 21.853], [-26.387, 10.078, 21.853], [-25.094, 7.409, 21.853], [-30.265, 11.146, 21.853], [-28.973, 8.476, 21.853], [-27.68, 12.747, 21.853], [-32.851, 9.544, 21.853], [-31.558, 13.815, 21.853]]}, "run_times": ["search of a film's placings with PET-MAD (176 atoms): 182 s on 16 vCPUs (AMD EPYC).", "r²SCAN+rVV10 relaxation of a slab, 5 runs (72 to 176 atoms): 60 to 600 s each on 16 vCPUs (AMD EPYC)."]}